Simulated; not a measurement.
{"formula": "Sc2AuSn", "space_group": "I4/mmm", "property": "relaxed structure and formation energy", "method": {"name": "r²SCAN", "program": "our DFT code", "known_error": "On alloys and other crystals with few anions or none in our tests, it missed measured formation enthalpies by 0.05 eV per atom and volumes by 1.5% on average. Its competing phases and elements may have used any of our builds. Put on one zero, their energies agreed within 0.13 meV per atom in nine of ten, but about one magnetic run in fifty ended in another state."}, "notes": ["A learned potential took the relaxation's first steps, and DFT finished it. No distortion of lower symmetry was looked for, except any that an order of spins or orbitals brings, so the crystal may be unstable against one.", "The values with spin–orbit coupling rest on a further run, with no atom moved and the spins started along c. All the others leave it out. In our tests on six compounds, our DFT code and VASP differed by 0.01 eV per atom on average in the coupling's effect on the formation energy.", "The hull is built from a list of measured and predicted phases of these elements, in the same method. Most of those were relaxed by a learned potential and then loosely by DFT, which in a few left the potential's cell as it was.", "In our tests the cohesive energies of 22 transition metals missed by 0.4 eV per atom on average, and a compound carries its elements' errors in proportion.", "The states at the Fermi level are averaged over about 0.1 eV.", "The formation energy is relative to hcp Sc (ferromagnetic in r²SCAN, unlike the real metal; the moments lower that metal by about 40 meV per Sc atom), fcc Au and grey Sn.", "Our list of phases has no other structure of this formula, so none was compared.", "r²SCAN puts grey tin, the reference for Sn, about 0.1 eV per atom too far below white tin, the metal (against the real difference in Mehl et al., arXiv:2010.07168). So a metal's formation energy can be about 0.1 eV too high for each Sn atom, as our fit to measured intermetallics also finds, with a wide scatter. That changes its energy above the hull only where elemental Sn is a competing phase."], "caution": "Some of these results are doubtful; see the notes after them.", "structure": {"cell": {"a": 4.469, "c": 8.234}, "sites": [["Sc", "4d", 0, 0.5, 0.25], ["Au", "2a", 0, 0, 0], ["Sn", "2b", 0, 0, 0.5]], "relaxed_in": "r²SCAN", "before_relaxation": {"source": "a calculated one from the Alexandria database", "space_group": "I4/mmm", "cell": {"a": 4.503, "c": 8.228}, "sites": [["Sc", "4d", 0, 0.5, 0.25], ["Au", "2a", 0, 0, 0], ["Sn", "2b", 0, 0, 0.5]]}}, "values": {"formation_energy_eV_per_atom": -0.708, "energy_above_hull_meV_per_atom": 107, "cohesive_energy_eV_per_atom": 4.39, "band_gap_eV": 0.0, "states_at_fermi_level_per_eV_per_atom": 0.63, "unenhanced_sommerfeld_coefficient_mJ_per_K2_per_mol_of_atoms": 1.5, "density_g_per_cm3": 8.19, "volume_Å3_per_atom": 20.56, "magnetic_order": "antiferromagnetic", "kind_of_order_is_decided_in_this_method": false, "net_moment_μB_per_formula_unit": 0.0, "formation_energy_with_spin_orbit_eV_per_atom": -0.724, "band_gap_with_spin_orbit_eV": 0.0, "states_at_fermi_level_with_spin_orbit_per_eV_per_atom": 0.63, "dimensions_of_bonding": 3, "is_polar": false, "nearest_neighbours_Å": {"Sc–Au": 3.04, "Sc–Sn": 3.04}, "neighbours": {"Sc": "4 Au at 3.04 Å, 4 Sn at 3.04 Å and 4 Sc at 3.16 Å [cuboctahedron]", "Au": "8 Sc at 3.04 Å and 4 Sn at 3.16 Å [cuboctahedron]", "Sn": "8 Sc at 3.04 Å and 4 Au at 3.16 Å [cuboctahedron]"}, "lowest_mixture_of_other_formulas": [{"formula": "Sc5Sn3", "space_group": "P6_3/mcm", "share_of_atoms": 0.4, "formation_energy_eV_per_atom": -0.753, "structure_is_from": "the Materials Project"}, {"formula": "ScAuSn", "space_group": "F-43m", "share_of_atoms": 0.3, "formation_energy_eV_per_atom": -0.852, "structure_is_from": "the Materials Project"}, {"formula": "ScAu", "space_group": "Cmcm", "share_of_atoms": 0.3, "formation_energy_eV_per_atom": -0.86, "structure_is_by_analogy": true}], "energy_above_that_mixture_meV_per_atom": 107}, "notes_on_the_results": {"notes": ["The ScAu in the mixture lies 5 meV per atom below a measured form, which is in space group Pm-3m (COD 1510291).", "The magnetic order is undecided, since the lowest states are too close to rank with confidence. DFT often gives a metal weak moments that the real one lacks, so this one's may not be real."]}, "run_times": {"relaxation_and_ground_state": ["The learned potential PET-MAD, first guess at the structure, which DFT may not use (4 atoms): 9 s on 4 vCPUs (Intel Xeon).", "Our DFT code, r²SCAN single point, 9 runs: from 7 s (4 atoms, 5×5×5 k-mesh, spin-polarised) to 53 s (8 atoms, 216 k-points, spin-polarised, light settings) on 4 vCPUs (Intel Xeon), summing to 3.4 min.", "Our DFT code, r²SCAN single point, 4 runs (spin-polarised): from 6 s (8 atoms, 256 k-points, light settings) to 41 s (16 atoms, 108 k-points, light settings) on 16 vCPUs, summing to 1.8 min.", "Our DFT code, r²SCAN relaxation (4 atoms, 432 k-points, spin-polarised, 6 steps): 30 s on 4 vCPUs (Intel Xeon).", "Our DFT code, r²SCAN relaxation, 3 runs (spin-polarised): from 24 s (8 atoms, 1,600 k-points, 5 steps) to 48 s (4 atoms, 3,200 k-points, 6 steps) on 16 vCPUs, summing to 1.7 min.", "Our DFT code, r²SCAN single point with band energies (8 atoms, 1,600 k-points, bands at 144 k-points, spin-polarised): 37 s on 16 vCPUs (Intel Xeon).", "Our DFT code, r²SCAN single point with density of states (8 atoms, 128 k-points, 1,024-point k-mesh for the density of states, spin-polarised): 20 s on 16 vCPUs (Intel Xeon).", "Our DFT code, r²SCAN+SOC single point with density of states (8 atoms, 128 k-points, 1,024-point k-mesh for the density of states): 13 s on 16 vCPUs (AMD EPYC).", "Together these used 90 vCPU-minutes."]}}